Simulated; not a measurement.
{"formula": "Cu4NiSi2S7", "space_group": "P1", "property": "surface energy and band edges", "of": {"face": "(1 -2 1)", "terminations": ["5 S (out of 7 S), with Cu4NiSi2 at 0.71 Å beneath it as cut", "2 S (out of 7 S), with Cu4NiSi2 at 2.18 Å beneath it as cut"]}, "method": {"name": "r²SCAN on a slab", "program": "dft", "known_error": "Magnets with a gap are untested, and on ten faces of other crystals ionisation energies were on average 0.8 eV too low in r²SCAN and 0.4 eV off in HSE06, and up to 1.7 and 1.1 too low."}, "notes": ["Those differ slightly, which adds to the error of any difference between the runs, and can by itself fail a check.", "The slab was started in the crystal's magnetic order, and no other was tried at the face.", "The band edges given are the crystal's own.", "The surface stress is rough: in our test on one face of a metal, it went from 0.8 to 1.9 N/m with the mesh and the thickness.", "The moments are sizes, for each element's outermost atoms, however deep those lie. Each is within a sphere whose radius is about 0.4 of its atom's shortest bond, so a change in that bond at the face changes the value by that alone.", "The cut shares one plane's atoms unevenly between the two sides, and a face that ends in a whole plane can have very different values.", "The cut breaks 11.0 Cu–S (2.26 to 2.31 Å) and 2.4 Ni–S (2.30 Å) bonds per nm², for the two new faces together.", "The slab's two sides differ, so its energy and stress are their means, and any pair of numbers is in the order of the terminations.", "The slab's atoms weren't shaken in DFT, so any distortion that orders the orbitals at the face may have been missed. In our tests with a U on six faces whose ions have a choice of orbitals, shaking lowered two surface energies, by 12 and 23%.", "The slab is bare and stoichiometric. A learned potential (PET-OMat) chose its cut and starting positions, from which r²SCAN relaxed it, with its middle held. A reconstruction may have been missed.", "The remaining notes are on the crystal's structure and ground state.", "r²SCAN can choose the wrong magnetic order, or give one to a crystal that really has none."], "caution": "Some of these results are doubtful; see the notes after them.", "structure": {"cell": {"a": 5.259, "b": 6.297, "c": 8.149, "alpha": 97.34, "beta": 91.12, "gamma": 114.22}, "sites": [["Cu", "1a", 0, 0, 0], ["Cu", "1a", 0.13, 0.2935, 0.4271], ["Cu", "1a", 0.4179, 0.8525, 0.2955], ["Cu", "1a", 0.5774, 0.1567, 0.7214], ["Ni", "1a", 0.3073, 0.6054, 0.8704], ["Si", "1a", 0.7184, 0.4239, 0.1436], ["Si", "1a", 0.8825, 0.7225, 0.5755], ["S", "1a", 0.0859, 0.7016, 0.0808], ["S", "1a", 0.2361, 0.0014, 0.507], ["S", "1a", 0.4003, 0.3008, 0.9424], ["S", "1a", 0.5589, 0.5693, 0.3618], ["S", "1a", 0.6937, 0.8561, 0.7685], ["S", "1a", 0.8019, 0.1437, 0.2093], ["S", "1a", 0.9748, 0.4462, 0.6494]], "relaxed_in": "r²SCAN", "starting_structure": "a measured one from the Crystallography Open Database", "slab": {"atoms": 168, "thickness_A": 17.9, "surface_cell": {"a": 9.78, "b": 16.72, "gamma": 88.5}}}, "values": {"mean_surface_energy_J_per_m2": 0.69, "ionisation_energy_eV": [5.32, 6.64], "electron_affinity_eV": [5.12, 6.43], "work_function_eV": [5.27, 6.58], "mean_tensile_surface_stress_averaged_over_directions_N_per_m": 0.0, "outer_atoms_move_out_from_slab_middle_A": [{"S": {"least": 0.09, "greatest": 0.24}}, {"S": 0.12}], "moment_within_spheres_of_topmost_atoms_μB": [{"Ni": 1.17}, {"Ni": 1.12}], "their_moment_within_spheres_in_the_crystal_μB": [{"Ni": 1.25}, {"Ni": 1.25}]}, "ground_state": {"method": "r²SCAN", "program": "dft", "energy_above_hull_meV_per_atom": 4, "magnetic_order": "antiferromagnetic"}, "notes_on_the_results": {"notes": ["The slab has next to no gap. That may be because its faces have states of their own or charge passes between them, but also because its d or f electrons have filled other orbitals than in the crystal, so all its values are doubtful.", "A calculation of the band edges in HSE06 failed.", "Another cut of this face, which the learned potential puts about as low or lower, wasn't calculated to the end or failed a check.", "The remaining notes are on the crystal's structure and ground state.", "The crystal's relaxation began in space group C2 with 14 atoms in the primitive cell, and didn't keep that symmetry.", "The pattern of the opposed spins is in doubt, since the order that was lowest in rougher runs seems to lack a change of structure by which the ground state gained.", "Calculated moments can open a gap as narrow as this crystal's in one that is really a metal, as r²SCAN's do in TaSe₂, though a real gap may also be wider."]}, "run_times": {"this_property": ["The learned potential PET-OMat, first guess at the structure, which DFT may not use (28 atoms): 12 s on 4 vCPUs (AMD EPYC).", "The learned potential PET-OMat, screening and relaxations of candidate slabs, 7 runs: from 8 s (at most 96 atoms) to 4.1 min (at most 194 atoms, 8 faces) on 16 vCPUs, summing to 13 min.", "r²SCAN single point, 17 runs (spin-polarised): from 58 s (28 atoms, 75 k-points) to 12 min (168 atoms, 6 k-points, cell with vacuum) on 16 vCPUs (AMD EPYC), summing to 87 min.", "r²SCAN single point, 15 runs (spin-polarised): from 8.7 min (84 atoms, 54 k-points, cell with vacuum) to 54 min (168 atoms, 25 k-points, cell with vacuum) on 32 vCPUs, summing to 5.7 h.", "r²SCAN relaxation in a fixed cell, 9 runs (spin-polarised, cell with vacuum): from 3.3 min (56 atoms, 12 k-points, 7 steps) to 17 min (84 atoms, 24 k-points, 8 steps) on 16 vCPUs, summing to 85 min.", "r²SCAN relaxation in a fixed cell, 6 runs (spin-polarised, cell with vacuum): from 6.5 min (112 atoms, 12 k-points, 5 steps) to 16 min (168 atoms, 9 k-points, 8 steps) on 32 vCPUs (AMD EPYC), summing to 66 min.", "HSE06 single point with band energies (28 atoms, 24 k-points, bands at 2 k-points, spin-polarised): 2.1 min on 32 vCPUs (AMD EPYC).", "r²SCAN single point with band energies, 2 runs (28 atoms, bands at 1 k-point, spin-polarised): 27 s (24 k-points) and 48 s (45 k-points) on 16 vCPUs (AMD EPYC).", "r²SCAN single point with band energies (168 atoms, 24 k-points, bands at 14 k-points, spin-polarised, cell with vacuum): 39 min on 32 vCPUs (Intel Xeon).", "HSE06 single point, 2 runs (56 atoms, 12 k-points, spin-polarised, cell with vacuum): 4.0 to 6.8 h each on 32 vCPUs.", "r²SCAN single point, 3 runs (spin-polarised, cell with vacuum): from 49 min (84 atoms, 54 k-points) to 5.0 h (168 atoms, 24 k-points) on 32 vCPUs, summing to 6.8 h.", "HSE06 single point, with its SCF unconverged, 3 runs (112 atoms, spin-polarised, cell with vacuum): from 65 min (4 k-points) to 2.0 h (6 k-points) on 32 vCPUs (Intel Xeon), summing to 4.8 h.", "HSE06 single point, out of memory, 3 runs (112 atoms, spin-polarised, cell with vacuum): from 24 s (4 k-points) to 82 s (6 k-points) on 16 vCPUs (AMD EPYC), summing to 2.3 min.", "Together these used 1005 vCPU-hours.", "These runs were for 7 cuts of its faces together."]}}